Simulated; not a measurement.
{"formula": "IrSn4", "space_group": "I4_1/acd", "property": "electric field gradients and quadrupole couplings", "method": {"name": "r²SCAN", "program": "dft", "known_error": "These runs use's own PAW data, which differ from the ground state's."}, "notes": ["The gradients are for atoms at rest. Vzz is the tensor's principal value of largest size. A coupling is the size of eQVzz/h, for the isotope's tabulated quadrupole moment Q (Stone, IAEA, INDC(NDS)-0833, 2021).", "Spin–orbit coupling is left out, which can move the gradients at and beside Ir and Sn. In our tests it moved some heavy elements' by next to nothing, and Bi's in Bi₂Se₃ by over half.", "The remaining notes are on the crystal's structure and ground state.", "A real form can lie above another if it is made at high pressure or temperature. DFT can also misrank two forms, as r²SCAN puts rutile above anatase, and hcp Co above bcc.", "r²SCAN puts grey tin, the reference for Sn, about 0.1 eV per atom too far below white tin, the metal (against the real difference in Mehl et al., arXiv:2010.07168). So a metal's formation energy can be about 0.1 eV too high for each Sn atom, as our fit to measured intermetallics also finds, with a wide scatter. That changes its energy above the hull only where elemental Sn is a competing phase."], "caution": "Some of these results are doubtful; see the notes after them.", "values": {"sites": {"Ir": {"Vzz_1e21_V_per_m2": 7.48, "asymmetry": 0.56, "Vzz_axis": "along c", "isotope": "191Ir", "quadrupole_coupling_size_MHz": 148, "highest_NQR_line_MHz": 77.6}, "Sn": {"Vzz_1e21_V_per_m2": 12.3, "asymmetry": 0.68}}}, "structure": {"origin_choice": 2, "cell": {"a": 6.331, "c": 23.149}, "sites": [["Ir", "8b", 0, 0.25, 0.125], ["Sn", "32g", 0.1767, 0.0743, 0.4386]], "relaxed_in": "r²SCAN", "starting_structure": "a measured one from the Crystallography Open Database"}, "ground_state": {"method": "r²SCAN", "program": "dft", "energy_above_hull_meV_per_atom": 29, "magnetic_order": "none"}, "notes_on_the_results": {"notes": ["By Löwdin's projections in the DFT code, Ir's d orbitals hold 8.19 electrons, and dxy + dx²−y² − (dxz + dyz)/2 − dz² is −0.05, with z along the axis of Vzz. These counts move charge from anions to cations, so they compare only between sites with like neighbours, and to about 0.03 electron. A positive imbalance makes Vzz more positive, but uneven p orbitals, which aren't counted, often outweigh it.", "The gradient at Ir is less sure than the known error says.", "At Sn, a coarser mesh of k-points may change the gradient by up to a quarter, or by 0.04 × 10²¹ V/m² where it is small.", "The remaining notes are on the crystal's structure and ground state.", "Another structure of this formula, one built by analogy with a form of RhSn₄, in space group P3_121, lies 16 meV per atom below the crystal."]}, "run_times": {"this_property": ["r²SCAN single point with electric field gradients (20 atoms, 392 k-points): 3.3 min on 4 vCPUs (Intel Xeon).", "r²SCAN single point with electric field gradients on a coarser k-mesh as a check (20 atoms, 243 k-points): 53 s on 4 vCPUs (Intel Xeon).", "r²SCAN single point (20 atoms, 243 k-points): 20 s on 16 vCPUs (AMD EPYC).", "Together these used 22 vCPU-minutes."]}}